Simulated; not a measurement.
{"formula": "AgAuO2", "space_group": "P2_1/c", "property": "point defect", "of": {"defect": "interstitial Au"}, "method": {"name": "HSE06 supercell at one k-point, with the atoms held where r²SCAN left them after a search in PBEsol, and corrected for its size", "program": "VASP 6.6.1, with our DFT code for the band gap and the permittivities, and pydefect 0.10.1 for the correction"}, "notes": ["Charges from +3 to +1 were calculated, in a supercell of 64 atoms whose images lie 10.3 Å apart. There, at one mean-value k-point, away from Γ, VASP relaxed six defect structures with PBEsol, and then, with r²SCAN, the best at each charge that the defect held. A relaxation stops, often at its first step in the second functional, once it is predicted to gain under 4 meV more in the first or 8 meV in the second, and that gain is counted. One that runs out of steps may have up to 50 meV left. The size correction (after Kumagai and Oba) uses a static permittivity of 8.6 to 17.8 by axis.", "Only its likeliest places were calculated, so a lower one may have been missed. Only the nearest neighbours are listed, so longer bonds may be left out.", "A shallow level's depth isn't the hybrid's own, since the model takes its mass and permittivity from the study in r²SCAN.", "The remaining notes are on the crystal's structure and ground state.", "r²SCAN puts Cu's and Ag's filled d levels too high, so such a compound's gap is typically 0.8 to 1.5 eV too narrow, and can close."], "caution": "Some of these results are doubtful; see the notes after them.", "structure": {"cell": {"a": 5.663, "b": 3.852, "c": 5.478, "beta": 104.6}, "sites": [["Ag", "2a", 0, 0, 0], ["Au", "2d", 0.5, 0, 0.5], ["O", "4e", 0.3021, 0.2062, 0.7202]], "relaxed_in": "r²SCAN", "starting_structure": "a calculated one from the Materials Project"}, "values": {"host_band_gap_eV": 1.81, "stable_charges": [1, 0], "further_charges_may_be_stable": true, "transition_levels": [{"charges": "+1/0", "above_valence_band_eV": 1.73, "below_conduction_band_eV": 0.08, "kind": "shallow donor"}]}, "ground_state": {"method": "r²SCAN", "program": "our DFT code", "energy_above_hull_meV_per_atom": 0, "magnetic_order": "none"}, "notes_on_the_results": {"notes": ["VASP then ran HSE06 on two of the defect's structures and on the perfect cell, with the atoms held. Those are the states that were stable in r²SCAN or might become so, with any other spin that lay lowest in PBEsol but that neither of the two could hold, and the hybrid hasn't tested any other charge. The valence-band top is the perfect cell's highest level, moved by r²SCAN's step from its k-point to the true top, and the gap of 1.8 eV is HSE06's by our DFT code. These values leave out spin–orbit coupling, which widens the ground state's gap by 0.03 eV.", "As the Fermi level rises through the gap, the defect's charge goes from +1 to 0. (+1/0) is shallow: no supercell had that charge, and a hydrogen-like model with a calculated band mass of 0.73 free-electron masses binds it by roughly 0.082 eV. No negative state was found to be stable in the gap.", "Counting from the valence-band top, the study from r²SCAN's energies, in the same gap, has (+1/0) shallow, about 0.082 eV from the conduction-band bottom by a hydrogen-like model.", "At a charge of +1, it has 2 O at 2.06 Å, and one Ag atom has moved 1.3 Å away from it.", "Where Au has a partly filled d or f shell, its levels are less sure, since its structures and spins come from semilocal functionals, and a hybrid too can misplace such a shell. No run was made at a charge of 0, so a deeper state there isn't ruled out. No run was made at a negative charge, since the search stops where PBEsol shows no level of the defect's own for more electrons, so such a state isn't ruled out.", "The remaining notes are on the crystal's structure and ground state.", "Only estimates put some other structures of this formula higher, so one may still be lower. They rest partly on a stored DFT result in VASP's r²SCAN, shifted by a fit to the scale of our DFT code's r²SCAN, and partly on a structure that a learned potential relaxed, and DFT didn't."], "on_the_method": {"known_error": "This sort of defect wasn't checked systematically, but donors' levels deeper than 0.1 eV were 0.3 eV from measured ones on average, and anion vacancies' 0.5 eV."}}, "run_times": {"this_property": ["Our DFT code, r²SCAN single point (8 atoms, 90 k-points): 6 s on 4 vCPUs (AMD EPYC).", "Our DFT code, HSE06 single point with band energies (8 atoms, 147 k-points, bands at 3 k-points): 68 s on 16 vCPUs (AMD EPYC).", "Our DFT code, r²SCAN single point with band energies (8 atoms, 160 k-points, bands at 4 k-points): 8 s on 4 vCPUs (AMD EPYC).", "Our DFT code, r²SCAN DFPT Γ-point phonons, permittivity and Born charges with their ground state (8 atoms, 210 k-points, further k-points of its own for the field's response): 49 s on 16 vCPUs (AMD EPYC).", "pydefect, finite-size charge corrections, 10 runs: 2 to 3 s each on 4 vCPUs (AMD EPYC), summing to 26 s.", "Its runs, timed or not, include those on the perfect crystal, and the semilocal search for the defect's structures."]}}